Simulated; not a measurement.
{"material": "amorphous Hf₀.₇Si₀.₃O₂ on Ge", "family": "amorphous insulators on silicon, germanium and other cubic channels", "design": {"channel": "Ge", "host": "Hf", "guest": "Si", "share": 0.3, "nitrogen": 0}, "what": "one periodic stack of amorphous Hf₀.₇Si₀.₃O₂ and Ge(001), with two interfaces", "formula": "Hf30Ge88O102Si13", "method": "A stack is periodic, with two abrupt interfaces on Ge(001), and has no native oxide, interlayer, hydrogen or fixed charge. The insulator has just enough extra anions to take the electrons of the faces' cut bonds. The insulator was melted and quenched between the faces by the learned potential PET-MAD, with every mass set to 25 u, under restraints that keep the channel whole, its back bonds free of anions, the anions apart and the film unpolarised. Then r²SCAN relaxed it for up to about eight steps at one k-point, with the channel's inner planes held, and lined up the two sides by the potentials at their atoms. The insulator's edges are medians over 6 cells of the glass alone, which PET-MAD quenched and r²SCAN relaxed. They are from PBE0 with 1/ε∞ of exact exchange, in one snapshot of PET-MAD's zero-point and 300 K vibrations. The channel's edges are HSE06's at r²SCAN's lattice, with the valence edge raised as spin–orbit coupling raises r²SCAN's. The code is our DFT code, but for the channel's lattice and spin–orbit shift and the glass's ε∞, which are VASP's.", "check_against_measurements": {"summary": "This method failed its check, against internal photoemission from one group on 12 channels and photoemission from seven groups on silicon. Between channels, a change in the insulator's conduction edge over the channel's valence edge was 0.68 eV off (root mean square), where 0.5 was allowed and predicting no change gives 0.70. A change of insulator was 0.69 eV off for electrons, against 0.64, and 0.87 for holes, against 0.92. Without silica, both were about twice as far off as predicting no change. Against internal photoemission, the conduction edges of insulators other than silica lay 0.5 eV too low on silicon, on average, and 0.5 eV too high on germanium. Barriers for holes were 0.7 eV too high on average, and Al₂O₃'s and HfO₂'s on silicon 0.9 to 2.3 eV too high. Nine of the alloy channels weren't compared, SiGe among them. The channel's gap, which the barrier for electrons subtracts, is unchecked, as are the density, the permittivity and the bonds.", "properties": {}}, "caveats": ["The potential feels no long-range field, and it sets where the ions near the interface end up, and so the interface's dipole. Melting eight pairs again in r²SCAN moved their mean barriers by up to 0.7 eV, and the standard errors leave that out.", "A stack has a gap if r²SCAN gives it over 0.3 eV at its one k-point. The others are averaged in, and the mean is unsound if they are the majority.", "By our own rule, a cell is partly crystallised if its cations' strongest Bragg peak is over half a perfect crystal's. Glassy ones have 0.15 to 0.4 of it, and some lie between.", "The hybrid's gaps of these glasses can miss those of real films by about 2 eV either way. Silica's is 9.9 eV against a measured 8.9 (Afanas'ev and Stesmans, 2000)."], "against_photoemission": "This very pair wasn't compared. In the check's HfO₂ on Ge, the insulator's conduction edge over the channel's valence edge is 0.52 eV above one group's measured value, and the barrier for holes is within 0.1 eV of what follows from that group's gap of the insulator. This design may miss by another amount.", "this_stack": {"electron_barrier_ev": 3.062, "hole_barrier_ev": 3.221, "r2scan_gap_at_one_k_point_ev": 0.9}, "mean_of_all_stacks": {"electron_barrier_ev": 3.202, "hole_barrier_ev": 3.081, "percent_with_a_gap": 80.0}, "partly_crystallised": false, "strongest_bragg_peak_of_the_cations": 0.193, "mean_atom_of_the_channel_faces": {"bonds_to_insulator_anions": 2.062, "bonds_to_insulator_cations": 0.0, "bonds_along_the_face": 0.0, "share_with_under_four_bonds": 0.0}, "largest_force_left_ev_angstrom": 0.163, "quench_ps": 14.1, "structure_from_learned_potential": {"lattice_angstrom": [[11.361, 0.0, 0.0], [0.0, 11.361, 0.0], [0.0, 0.0, 31.568]], "sites_fractional": [["Ge", 0.0085, 0.0196, 0.4468], ["Ge", 0.2238, 0.2158, 0.4461], ["Ge", 0.9803, 0.4747, 0.4506], ["Ge", 0.2763, 0.7608, 0.4424], ["Ge", 0.4728, 0.9796, 0.4514], ["Ge", 0.7657, 0.2697, 0.454], ["Ge", 0.5247, 0.5283, 0.4709], ["Ge", 0.7496, 0.7234, 0.4536], ["Ge", 0.1243, 0.3715, 0.4058], ["Ge", 0.3716, 0.1162, 0.403], ["Ge", 0.1188, 0.8698, 0.4046], ["Ge", 0.3995, 0.6177, 0.4075], ["Ge", 0.6163, 0.3821, 0.4137], ["Ge", 0.8692, 0.1325, 0.4049], ["Ge", 0.6267, 0.8679, 0.4107], ["Ge", 0.8725, 0.613, 0.4042], ["Ge", 0.9992, 0.251, 0.3596], ["Ge", 0.2446, 0.9943, 0.3591], ["Ge", 0.9952, 0.7444, 0.3606], ["Ge", 0.2554, 0.5008, 0.3632], ["Ge", 0.5005, 0.2525, 0.3635], ["Ge", 0.7464, 0.9978, 0.363], ["Ge", 0.5076, 0.7501, 0.3606], ["Ge", 0.7414, 0.4934, 0.3614], ["Ge", 0.125, 0.125, 0.3149], ["Ge", 0.375, 0.375, 0.3149], ["Ge", 0.125, 0.625, 0.3149], ["Ge", 0.375, 0.875, 0.3149], ["Ge", 0.625, 0.125, 0.3149], ["Ge", 0.875, 0.375, 0.3149], ["Ge", 0.625, 0.625, 0.3149], ["Ge", 0.875, 0.875, 0.3149], ["Ge", 0.0, 0.0, 0.2699], ["Ge", 0.25, 0.25, 0.2699], ["Ge", 0.0, 0.5, 0.2699], ["Ge", 0.25, 0.75, 0.2699], ["Ge", 0.5, 0.0, 0.2699], ["Ge", 0.75, 0.25, 0.2699], ["Ge", 0.5, 0.5, 0.2699], ["Ge", 0.75, 0.75, 0.2699], ["Ge", 0.125, 0.375, 0.2249], ["Ge", 0.375, 0.125, 0.2249], ["Ge", 0.125, 0.875, 0.2249], ["Ge", 0.375, 0.625, 0.2249], ["Ge", 0.625, 0.375, 0.2249], ["Ge", 0.875, 0.125, 0.2249], ["Ge", 0.625, 0.875, 0.2249], ["Ge", 0.875, 0.625, 0.2249], ["Ge", 0.0, 0.25, 0.1799], ["Ge", 0.25, 0.0, 0.1799], ["Ge", 0.0, 0.75, 0.1799], ["Ge", 0.25, 0.5, 0.1799], ["Ge", 0.5, 0.25, 0.1799], ["Ge", 0.75, 0.0, 0.1799], ["Ge", 0.5, 0.75, 0.1799], ["Ge", 0.75, 0.5, 0.1799], ["Ge", 0.125, 0.125, 0.135], ["Ge", 0.375, 0.375, 0.135], ["Ge", 0.125, 0.625, 0.135], ["Ge", 0.375, 0.875, 0.135], ["Ge", 0.625, 0.125, 0.135], ["Ge", 0.875, 0.375, 0.135], ["Ge", 0.625, 0.625, 0.135], ["Ge", 0.875, 0.875, 0.135], ["Ge", 0.9994, 0.9993, 0.0881], ["Ge", 0.2489, 0.2487, 0.0905], ["Ge", 0.0064, 0.4943, 0.0886], ["Ge", 0.2485, 0.7531, 0.0852], ["Ge", 0.4992, 0.998, 0.0895], ["Ge", 0.7494, 0.2593, 0.0895], ["Ge", 0.5013, 0.5015, 0.089], ["Ge", 0.7552, 0.7489, 0.0906], ["Ge", 0.1389, 0.3739, 0.0421], ["Ge", 0.3665, 0.1202, 0.0459], ["Ge", 0.1162, 0.8761, 0.0376], ["Ge", 0.3875, 0.6322, 0.0414], ["Ge", 0.6131, 0.3685, 0.0417], ["Ge", 0.8859, 0.1417, 0.0463], ["Ge", 0.6375, 0.8817, 0.0471], ["Ge", 0.8803, 0.6218, 0.0468], ["Ge", 0.0278, 0.2386, 0.9943], ["Ge", 0.2304, 0.022, 0.9952], ["Ge", 0.9888, 0.7404, 0.9946], ["Ge", 0.3007, 0.4686, 0.0005], ["Ge", 0.4836, 0.2318, 0.9957], ["Ge", 0.7245, 0.0484, 0.0088], ["Ge", 0.5362, 0.7495, 0.9991], ["Ge", 0.7285, 0.5252, 0.0034], ["Hf", 0.9599, 0.2683, 0.8847], ["O", 0.3134, 0.8803, 0.796], ["O", 0.4631, 0.8394, 0.7291], ["O", 0.4827, 0.7599, 0.8702], ["O", 0.3281, 0.7853, 0.5605], ["Si", 0.9688, 0.4288, 0.799], ["O", 0.276, 0.0342, 0.7001], ["O", 0.3538, 0.588, 0.6251], ["O", 0.7203, 0.0066, 0.8587], ["O", 0.6427, 0.6329, 0.4795], ["O", 0.0728, 0.8569, 0.6308], ["Hf", 0.2563, 0.1535, 0.9067], ["Hf", 0.4228, 0.454, 0.7649], ["O", 0.0673, 0.5032, 0.8256], ["O", 0.9492, 0.7173, 0.7889], ["O", 0.2878, 0.2673, 0.4937], ["O", 0.0711, 0.669, 0.5822], ["O", 0.5955, 0.3275, 0.8609], ["Hf", 0.8337, 0.0329, 0.8111], ["O", 0.0907, 0.8156, 0.5114], ["Hf", 0.7921, 0.1928, 0.7227], ["O", 0.8964, 0.1142, 0.8743], ["O", 0.1754, 0.5902, 0.8829], ["O", 0.87, 0.7822, 0.9618], ["O", 0.4185, 0.3855, 0.9779], ["O", 0.9854, 0.2006, 0.5903], ["O", 0.8336, 0.4864, 0.8006], ["Hf", 0.8424, 0.9655, 0.909], ["O", 0.1562, 0.3412, 0.6906], ["O", 0.0347, 0.5309, 0.4977], ["Hf", 0.4358, 0.9668, 0.6856], ["O", 0.1483, 0.1112, 0.6425], ["O", 0.9742, 0.3028, 0.8217], ["O", 0.1271, 0.0088, 0.5663], ["Si", 0.949, 0.849, 0.5164], ["O", 0.9334, 0.977, 0.4937], ["O", 0.7137, 0.2229, 0.5026], ["O", 0.3442, 0.2707, 0.8719], ["O", 0.2139, 0.7881, 0.7061], ["O", 0.9516, 0.2784, 0.9496], ["O", 0.4908, 0.8349, 0.9557], ["Hf", 0.3264, 0.7436, 0.7572], ["O", 0.9206, 0.8451, 0.5664], ["O", 0.7781, 0.0288, 0.7443], ["O", 0.0613, 0.647, 0.9573], ["Si", 0.6623, 0.5194, 0.6186], ["Hf", 0.4423, 0.7239, 0.6041], ["O", 0.3921, 0.9855, 0.8682], ["Hf", 0.6372, 0.9094, 0.7435], ["O", 0.6204, 0.9692, 0.6777], ["O", 0.8151, 0.3723, 0.8814], ["O", 0.9661, 0.2113, 0.7239], ["O", 0.6, 0.1252, 0.9922], ["Hf", 0.4794, 0.3394, 0.9066], ["O", 0.8049, 0.5029, 0.9516], ["Hf", 0.8011, 0.6725, 0.9174], ["O", 0.6853, 0.7462, 0.7349], ["O", 0.6084, 0.6485, 0.6069], ["Hf", 0.5921, 0.1528, 0.5404], ["O", 0.3573, 0.2522, 0.7288], ["O", 0.7019, 0.2255, 0.5897], ["Hf", 0.6884, 0.3505, 0.8085], ["O", 0.6465, 0.6475, 0.9788], ["Hf", 0.7844, 0.6697, 0.7774], ["O", 0.0092, 0.8785, 0.7193], ["Si", 0.0228, 0.3356, 0.7095], ["O", 0.2118, 0.2201, 0.5724], ["O", 0.1528, 0.1499, 0.9704], ["Hf", 0.2438, 0.5078, 0.6697], ["O", 0.5918, 0.0339, 0.585], ["O", 0.6644, 0.5491, 0.8931], ["O", 0.8559, 0.7611, 0.4928], ["O", 0.4457, 0.1305, 0.6512], ["O", 0.158, 0.0625, 0.8677], ["Hf", 0.8952, 0.5584, 0.6638], ["O", 0.4095, 0.624, 0.7961], ["Si", 0.4458, 0.179, 0.7606], ["Hf", 0.1541, 0.609, 0.5316], ["O", 0.4369, 0.2532, 0.5548], ["O", 0.1271, 0.1058, 0.4682], ["O", 0.8124, 0.1422, 0.658], ["Si", 0.1109, 0.1306, 0.5922], ["O", 0.8799, 0.3677, 0.4695], ["O", 0.7935, 0.031, 0.9602], ["Hf", 0.4008, 0.4259, 0.5793], ["O", 0.8933, 0.7051, 0.6327], ["O", 0.1581, 0.8238, 0.8642], ["Si", 0.6401, 0.4002, 0.7001], ["O", 0.2754, 0.7264, 0.9407], ["Hf", 0.2915, 0.2097, 0.6716], ["O", 0.6986, 0.511, 0.6718], ["Hf", 0.0672, 0.6845, 0.8381], ["O", 0.1638, 0.6922, 0.7803], ["Si", 0.9898, 0.7702, 0.6031], ["O", 0.7736, 0.1993, 0.7924], ["O", 0.4091, 0.851, 0.6408], ["O", 0.288, 0.4031, 0.8008], ["O", 0.67, 0.6875, 0.8281], ["Si", 0.3114, 0.1941, 0.537], ["O", 0.9224, 0.674, 0.8757], ["O", 0.5114, 0.4428, 0.7099], ["Hf", 0.5222, 0.5945, 0.8471], ["O", 0.5598, 0.4287, 0.6071], ["Hf", 0.6329, 0.8531, 0.8472], ["O", 0.3358, 0.0569, 0.531], ["O", 0.9775, 0.9417, 0.8312], ["O", 0.7978, 0.4679, 0.6074], ["O", 0.0795, 0.582, 0.6778], ["Hf", 0.8486, 0.275, 0.6173], ["O", 0.7537, 0.8697, 0.7973], ["O", 0.4042, 0.4891, 0.8801], ["O", 0.3145, 0.557, 0.7226], ["O", 0.5475, 0.0489, 0.4921], ["O", 0.1382, 0.297, 0.8921], ["O", 0.4787, 0.4924, 0.5221], ["O", 0.2537, 0.6665, 0.4848], ["Hf", 0.0477, 0.7126, 0.7319], ["O", 0.7236, 0.8228, 0.9022], ["O", 0.0124, 0.9345, 0.914], ["O", 0.2326, 0.4958, 0.9511], ["O", 0.6325, 0.3538, 0.9418], ["Si", 0.7238, 0.4289, 0.9146], ["O", 0.3735, 0.1102, 0.7976], ["O", 0.7298, 0.3674, 0.7392], ["O", 0.5201, 0.0795, 0.7353], ["O", 0.5336, 0.9381, 0.8029], ["Hf", 0.1325, 0.9328, 0.6814], ["Hf", 0.2361, 0.4217, 0.858], ["O", 0.285, 0.9882, 0.9434], ["O", 0.5255, 0.2865, 0.7793], ["Hf", 0.3698, 0.8488, 0.9121], ["Si", 0.1847, 0.6209, 0.9332], ["O", 0.9332, 0.3751, 0.6692], ["Si", 0.3967, 0.9795, 0.8163], ["O", 0.3456, 0.8868, 0.472], ["O", 0.6518, 0.271, 0.6774], ["Hf", 0.628, 0.1131, 0.6392], ["O", 0.2507, 0.4867, 0.5567], ["O", 0.4238, 0.1942, 0.942], ["O", 0.3222, 0.3625, 0.6372], ["Si", 0.0796, 0.9438, 0.8684], ["Hf", 0.239, 0.9101, 0.5324], ["O", 0.0116, 0.4255, 0.7492], ["O", 0.8842, 0.6248, 0.7207], ["O", 0.5813, 0.4935, 0.7973]]}, "structure_after_r2scan": {"lattice_angstrom": [[11.361, 0.0, 0.0], [0.0, 11.361, 0.0], [0.0, 0.0, 31.568]], "sites_fractional": [["Ge", 0.0061, 0.0124, 0.444], ["Ge", 0.2197, 0.2058, 0.4458], ["Ge", 0.9856, 0.4761, 0.4544], ["Ge", 0.2736, 0.7631, 0.4389], ["Ge", 0.4659, 0.9774, 0.4484], ["Ge", 0.7738, 0.2702, 0.4525], ["Ge", 0.5218, 0.5172, 0.4633], ["Ge", 0.738, 0.7173, 0.451], ["Ge", 0.1221, 0.369, 0.4077], ["Ge", 0.3693, 0.1156, 0.4014], ["Ge", 0.1156, 0.8666, 0.4024], ["Ge", 0.3956, 0.6185, 0.4055], ["Ge", 0.6218, 0.3756, 0.4119], ["Ge", 0.873, 0.1338, 0.4038], ["Ge", 0.6236, 0.8677, 0.4101], ["Ge", 0.8745, 0.6106, 0.4058], ["Ge", 0.0008, 0.2524, 0.3588], ["Ge", 0.2423, 0.9933, 0.3579], ["Ge", 0.992, 0.7411, 0.3594], ["Ge", 0.2528, 0.4981, 0.3626], ["Ge", 0.5004, 0.2513, 0.362], ["Ge", 0.7468, 0.9982, 0.3623], ["Ge", 0.5071, 0.7498, 0.3594], ["Ge", 0.7439, 0.4932, 0.3609], ["Ge", 0.125, 0.125, 0.3149], ["Ge", 0.375, 0.375, 0.3149], ["Ge", 0.125, 0.625, 0.3149], ["Ge", 0.375, 0.875, 0.3149], ["Ge", 0.625, 0.125, 0.3149], ["Ge", 0.875, 0.375, 0.3149], ["Ge", 0.625, 0.625, 0.3149], ["Ge", 0.875, 0.875, 0.3149], ["Ge", 0.0, 0.0, 0.2699], ["Ge", 0.25, 0.25, 0.2699], ["Ge", 0.0, 0.5, 0.2699], ["Ge", 0.25, 0.75, 0.2699], ["Ge", 0.5, 0.0, 0.2699], ["Ge", 0.75, 0.25, 0.2699], ["Ge", 0.5, 0.5, 0.2699], ["Ge", 0.75, 0.75, 0.2699], ["Ge", 0.125, 0.375, 0.2249], ["Ge", 0.375, 0.125, 0.2249], ["Ge", 0.125, 0.875, 0.2249], ["Ge", 0.375, 0.625, 0.2249], ["Ge", 0.625, 0.375, 0.2249], ["Ge", 0.875, 0.125, 0.2249], ["Ge", 0.625, 0.875, 0.2249], ["Ge", 0.875, 0.625, 0.2249], ["Ge", 0.0, 0.25, 0.1799], ["Ge", 0.25, 0.0, 0.1799], ["Ge", 0.0, 0.75, 0.1799], ["Ge", 0.25, 0.5, 0.1799], ["Ge", 0.5, 0.25, 0.1799], ["Ge", 0.75, 0.0, 0.1799], ["Ge", 0.5, 0.75, 0.1799], ["Ge", 0.75, 0.5, 0.1799], ["Ge", 0.125, 0.125, 0.135], ["Ge", 0.375, 0.375, 0.135], ["Ge", 0.125, 0.625, 0.135], ["Ge", 0.375, 0.875, 0.135], ["Ge", 0.625, 0.125, 0.135], ["Ge", 0.875, 0.375, 0.135], ["Ge", 0.625, 0.625, 0.135], ["Ge", 0.875, 0.875, 0.135], ["Ge", 0.9968, 0.0011, 0.0886], ["Ge", 0.2468, 0.2506, 0.0899], ["Ge", 0.0047, 0.4951, 0.0892], ["Ge", 0.2444, 0.7549, 0.0859], ["Ge", 0.4963, 0.0007, 0.0902], ["Ge", 0.7469, 0.2631, 0.0898], ["Ge", 0.499, 0.5022, 0.0887], ["Ge", 0.7524, 0.7515, 0.0912], ["Ge", 0.1329, 0.375, 0.0407], ["Ge", 0.3676, 0.124, 0.0452], ["Ge", 0.1101, 0.8769, 0.0369], ["Ge", 0.3794, 0.6328, 0.0421], ["Ge", 0.6103, 0.3695, 0.0405], ["Ge", 0.8808, 0.1432, 0.0476], ["Ge", 0.6326, 0.8844, 0.0477], ["Ge", 0.875, 0.6209, 0.0478], ["Ge", 0.0185, 0.2385, 0.9945], ["Ge", 0.2253, 0.028, 0.9968], ["Ge", 0.9811, 0.736, 0.9956], ["Ge", 0.2949, 0.4716, 0.9996], ["Ge", 0.4836, 0.2324, 0.9936], ["Ge", 0.7202, 0.0507, 0.01], ["Ge", 0.5264, 0.7519, 0.0021], ["Ge", 0.7207, 0.5311, 0.0045], ["Hf", 0.9468, 0.2774, 0.8839], ["O", 0.2929, 0.8873, 0.7945], ["O", 0.4378, 0.8478, 0.7244], ["O", 0.4711, 0.7712, 0.8694], ["O", 0.2734, 0.7896, 0.5565], ["Si", 0.95, 0.4267, 0.7968], ["O", 0.2574, 0.0405, 0.6938], ["O", 0.3101, 0.6345, 0.641], ["O", 0.6971, 0.0201, 0.855], ["O", 0.6307, 0.6265, 0.476], ["O", 0.0557, 0.8633, 0.6275], ["Hf", 0.2458, 0.152, 0.9053], ["Hf", 0.4028, 0.4661, 0.7638], ["O", 0.0505, 0.4998, 0.8231], ["O", 0.9263, 0.7236, 0.7881], ["O", 0.2776, 0.2611, 0.4941], ["O", 0.0469, 0.6693, 0.581], ["O", 0.5846, 0.3264, 0.8581], ["Hf", 0.8118, 0.0461, 0.8061], ["O", 0.0698, 0.8082, 0.5082], ["Hf", 0.7666, 0.2009, 0.7182], ["O", 0.8716, 0.129, 0.8737], ["O", 0.158, 0.5906, 0.8816], ["O", 0.8597, 0.7681, 0.9635], ["O", 0.4134, 0.3873, 0.9789], ["O", 0.9698, 0.2188, 0.5865], ["O", 0.8156, 0.4867, 0.7984], ["Hf", 0.8123, 0.9888, 0.907], ["O", 0.1327, 0.3412, 0.6872], ["O", 0.0487, 0.5263, 0.5014], ["Hf", 0.4143, 0.9698, 0.6788], ["O", 0.1248, 0.1177, 0.6385], ["O", 0.9551, 0.3012, 0.8199], ["O", 0.1003, 0.024, 0.5601], ["Si", 0.9292, 0.8448, 0.5136], ["O", 0.9191, 0.9697, 0.4883], ["O", 0.7206, 0.2109, 0.4994], ["O", 0.332, 0.2734, 0.8716], ["O", 0.1889, 0.7993, 0.7052], ["O", 0.9428, 0.2769, 0.9495], ["O", 0.4821, 0.836, 0.9579], ["Hf", 0.3034, 0.7518, 0.7551], ["O", 0.9035, 0.8501, 0.5638], ["O", 0.7527, 0.0377, 0.7405], ["O", 0.0627, 0.6453, 0.9603], ["Si", 0.6378, 0.5316, 0.6161], ["Hf", 0.3948, 0.7219, 0.6], ["O", 0.3701, 0.9961, 0.8669], ["Hf", 0.612, 0.9171, 0.7403], ["O", 0.5996, 0.977, 0.6742], ["O", 0.8091, 0.3863, 0.8833], ["O", 0.9406, 0.215, 0.7198], ["O", 0.6016, 0.1256, 0.9864], ["Hf", 0.4705, 0.3427, 0.9042], ["O", 0.7915, 0.5121, 0.9522], ["Hf", 0.7838, 0.6827, 0.9162], ["O", 0.6557, 0.7502, 0.7356], ["O", 0.5665, 0.6508, 0.6032], ["Hf", 0.5908, 0.1546, 0.536], ["O", 0.3351, 0.2541, 0.7241], ["O", 0.6825, 0.2405, 0.586], ["Hf", 0.6651, 0.3563, 0.8039], ["O", 0.6325, 0.6489, 0.9811], ["Hf", 0.7627, 0.673, 0.7755], ["O", 0.9833, 0.8866, 0.7154], ["Si", 0.0001, 0.3383, 0.7061], ["O", 0.2044, 0.2248, 0.5719], ["O", 0.1435, 0.1505, 0.9713], ["Hf", 0.2213, 0.5149, 0.671], ["O", 0.5937, 0.0366, 0.5802], ["O", 0.6469, 0.5545, 0.8936], ["O", 0.8345, 0.7549, 0.493], ["O", 0.4287, 0.1381, 0.6459], ["O", 0.1346, 0.0625, 0.8712], ["Hf", 0.8738, 0.5682, 0.6623], ["O", 0.3925, 0.6365, 0.7953], ["Si", 0.4238, 0.1848, 0.7568], ["Hf", 0.1553, 0.6353, 0.5327], ["O", 0.4306, 0.2462, 0.5531], ["O", 0.1337, 0.0829, 0.4684], ["O", 0.792, 0.1542, 0.6532], ["Si", 0.0912, 0.142, 0.5886], ["O", 0.8796, 0.3721, 0.472], ["O", 0.8056, 0.0208, 0.9657], ["Hf", 0.401, 0.4206, 0.5717], ["O", 0.8723, 0.7162, 0.6319], ["O", 0.1235, 0.8286, 0.8551], ["Si", 0.6143, 0.4079, 0.6964], ["O", 0.2632, 0.7363, 0.9341], ["Hf", 0.2736, 0.2184, 0.6661], ["O", 0.671, 0.5214, 0.669], ["Hf", 0.0455, 0.6802, 0.8355], ["O", 0.1417, 0.6968, 0.7777], ["Si", 0.9702, 0.7753, 0.6012], ["O", 0.7539, 0.2101, 0.7874], ["O", 0.3915, 0.8688, 0.6295], ["O", 0.2751, 0.4063, 0.8005], ["O", 0.6579, 0.6935, 0.8285], ["Si", 0.3045, 0.1886, 0.5373], ["O", 0.9047, 0.6702, 0.8749], ["O", 0.486, 0.45, 0.7077], ["Hf", 0.5057, 0.6053, 0.8457], ["O", 0.5422, 0.4312, 0.6049], ["Hf", 0.62, 0.8621, 0.8444], ["O", 0.3256, 0.0515, 0.5335], ["O", 0.9687, 0.9793, 0.8187], ["O", 0.7742, 0.4839, 0.605], ["O", 0.0546, 0.589, 0.678], ["Hf", 0.829, 0.2879, 0.6134], ["O", 0.7354, 0.8801, 0.7944], ["O", 0.3941, 0.4928, 0.8779], ["O", 0.2882, 0.5615, 0.7253], ["O", 0.5298, 0.0562, 0.4892], ["O", 0.1265, 0.2994, 0.891], ["O", 0.4751, 0.4645, 0.513], ["O", 0.2419, 0.667, 0.4795], ["Hf", 0.0243, 0.7228, 0.7302], ["O", 0.7089, 0.8361, 0.9008], ["O", 0.9679, 0.9248, 0.9011], ["O", 0.237, 0.5033, 0.9486], ["O", 0.6223, 0.3563, 0.9401], ["Si", 0.7129, 0.4383, 0.9151], ["O", 0.3544, 0.1168, 0.7951], ["O", 0.7055, 0.377, 0.7351], ["O", 0.4994, 0.0852, 0.7322], ["O", 0.5123, 0.9424, 0.8012], ["Hf", 0.1089, 0.9418, 0.6784], ["Hf", 0.2241, 0.4231, 0.8575], ["O", 0.2797, 0.994, 0.9449], ["O", 0.503, 0.2937, 0.7757], ["Hf", 0.3664, 0.8587, 0.9133], ["Si", 0.1777, 0.6242, 0.9313], ["O", 0.9106, 0.3833, 0.6664], ["Si", 0.3765, 0.9866, 0.8145], ["O", 0.338, 0.8892, 0.4695], ["O", 0.6287, 0.2796, 0.6734], ["Hf", 0.6103, 0.1184, 0.6347], ["O", 0.2909, 0.5521, 0.5624], ["O", 0.418, 0.1979, 0.9408], ["O", 0.3044, 0.3782, 0.6334], ["Si", 0.0514, 0.9506, 0.8599], ["Hf", 0.21, 0.925, 0.5255], ["O", 0.99, 0.4256, 0.7467], ["O", 0.8588, 0.6338, 0.7191], ["O", 0.5634, 0.5037, 0.7958]]}, "definitions": "The barrier for holes is the channel's valence edge less the insulator's, and that for electrons is the insulator's conduction edge less the channel's. By our own rule, the glass's valence edge passes over one filled level for every 20 anions, which in oxides usually puts it 0.2 to 0.7 eV under the highest, and with nitrogen can put it further. Its conduction edge passes over up to as many empty levels that are spread over fewer than ten atoms.", "run_times": ["r²SCAN and HSE06 on the channel's crystal in our DFT code (8 atoms): 44 s on 16 vCPUs (Intel Xeon).", "melt, quench and vibrations of the glass with PET-MAD, 6 runs (102 atoms): 1,969 to 2,621 s each on 4 vCPUs (AMD EPYC).", "r²SCAN relaxation of the glass in our DFT code, 6 runs (102 atoms): 174 to 953 s each on 16 vCPUs (AMD EPYC, Intel Xeon).", "levels of the glass in our DFT code, once with HSE06 and twice with dielectric-dependent PBE0, 6 runs (102 atoms): 341 to 704 s each on 16 vCPUs (AMD EPYC, Intel Xeon).", "melt and quench of the insulator on the channel with PET-MAD, 10 runs (233 atoms): 659 to 1,211 s each on 16 vCPUs (AMD EPYC, Intel Xeon).", "r²SCAN relaxation of the stack in our DFT code, 10 runs (233 atoms): 395 to 790 s each on 16 vCPUs (Intel Xeon)."]}